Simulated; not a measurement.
{"formula": "La6Ru2Ge", "space_group": "C2/c", "property": "electric field gradients and quadrupole couplings", "method": {"name": "r²SCAN", "program": "dft", "known_error": "In our tests on 74 crystals, none a known magnet or with a U, 83 quadrupole couplings lay typically 10% from the measured ones, but small ones can be far off, and in four salts with nearly degenerate d orbitals Fe's Mössbauer splittings were mostly 1.6 to 3 times too large."}, "notes": ["The gradients are for atoms at rest. Vzz is the tensor's principal value of largest size. A coupling is the size of eQVzz/h, for the isotope's tabulated quadrupole moment Q (Stone, IAEA, INDC(NDS)-0833, 2021). A site's number counts its element's sites in the structure's order."], "caution": "Some of these results are doubtful; see the notes after them.", "values": {"sites": {"La1": {"Vzz_1e21_V_per_m2": -14.9, "asymmetry": 0.37, "Vzz_axis": "towards a neighbouring Ru", "isotope": "139La", "quadrupole_coupling_size_MHz": 74.1, "highest_NQR_line_MHz": 15.7}, "La2": {"Vzz_1e21_V_per_m2": 11.3, "asymmetry": 0.54, "Vzz_axis": "at 86° to its shortest bond (to Ru)", "isotope": "139La", "quadrupole_coupling_size_MHz": 56.2, "highest_NQR_line_MHz": 11.7}, "La3": {"Vzz_1e21_V_per_m2": -7.76, "asymmetry": 0.92, "Vzz_axis": "towards a neighbouring Ru", "isotope": "139La", "quadrupole_coupling_size_MHz": 38.6, "highest_NQR_line_MHz": 7.53}, "Ru": {"Vzz_1e21_V_per_m2": 13.0, "asymmetry": 0.08, "isotope": "101Ru", "quadrupole_coupling_size_MHz": 145, "highest_NQR_line_MHz": 43.4}, "Ge": {"Vzz_1e21_V_per_m2": -7.78, "asymmetry": 0.55, "isotope": "73Ge", "quadrupole_coupling_size_MHz": 36.9, "highest_NQR_line_MHz": 5.99}}}, "structure": {"cell": {"a": 15.678, "b": 10.955, "c": 6.429, "beta": 105.71}, "sites": [["La", "8f", 0.0992, 0.0895, 0.1139], ["La", "8f", 0.116, 0.4324, 0.1886], ["La", "8f", 0.1849, 0.2464, 0.708], ["Ru", "8f", 0.2372, 0.0054, 0.9782], ["Ge", "4e", 0, 0.6801, 0.25]], "relaxed_in": "r²SCAN", "starting_structure": "a calculated one from the Alexandria database"}, "ground_state": {"method": "r²SCAN", "program": "dft", "energy_above_hull_meV_per_atom": 125, "magnetic_order": "ferromagnetic", "kind_of_order_is_decided_in_this_method": false}, "notes_on_the_results": {"notes": ["The run for the nuclei lost most of the crystal's weak moments, so its values aren't those of the magnetic state.", "At Ru and Ge, a coarser mesh of k-points may change the gradient by up to a quarter, or by 0.04 × 10²¹ V/m² where it is small.", "Where the asymmetry is near 1, Vzz's sign and axis say little.", "The remaining notes are on the crystal's structure and ground state.", "The magnetic order is undecided, since the lowest states are too close to rank with confidence. DFT often gives a metal weak moments that the real one lacks, so this one's may not be real."]}, "run_times": {"this_property": ["r²SCAN single point with electric field gradients, 2 runs (18 atoms, spin-polarised): 7.6 min (192 k-points) and 29 min (384 k-points) on 16 vCPUs (Intel Xeon)."]}}